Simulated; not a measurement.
{"formula": "Sc6Ni2Sn", "space_group": "Immm", "property": "Bader charges", "method": {"name": "r²SCAN, with Bader's analysis of the density", "program": "our DFT code", "known_error": "In our tests on over 100 crystals, our DFT code's and VASP's mean charges of an element differed by 0.01 e in the median, and by about 0.3 e at most, in perchlorates, where our DFT code's match a calculation with all the electrons."}, "notes": ["Sites are numbered by element in the order of the structure's list, and are given only where an element's atoms differ by 0.05 e or more.", "A Bader charge is not an oxidation state: in a salt it's usually smaller, and in an alloy it also counts how the atoms share the space.", "Our own script averages the atoms' charges, and gives any maximum of the density on a bond between two like atoms of a non-metal or metalloid to those atoms.", "Electrons between the atoms, as in an electride, count as an atom's unless the density has a maximum there.", "The values leave out spin–orbit coupling."], "structure": {"cell": {"a": 8.808, "b": 8.937, "c": 9.377}, "sites": [["Sc", "8l", 0, 0.2852, 0.2303], ["Sc", "8m", 0.1998, 0, 0.1762], ["Sc", "8n", 0.2953, 0.3154, 0], ["Ni", "4g", 0, 0.1435, 0], ["Ni", "4i", 0, 0, 0.3687], ["Sn", "2b", 0, 0.5, 0.5], ["Sn", "2d", 0.5, 0, 0.5]], "relaxed_in": "r²SCAN", "starting_structure": "a calculated one from the Alexandria database"}, "values": {"mean_charges_e": {"Sc": 1.15, "Ni": -2.28, "Sn": -2.32}, "charges_of_unlike_sites_e": {"Sc1": 0.86, "Sc2": 1.27, "Sc3": 1.32, "Ni1": -2.1, "Ni2": -2.47, "Sn1": -2.5, "Sn2": -2.14}, "mean_basin_volumes_Å3": {"Sc": 15.2, "Ni": 26.2, "Sn": 40.6}}, "ground_state": {"method": "r²SCAN", "program": "our DFT code", "energy_above_hull_meV_per_atom": 13, "magnetic_order": "none"}, "run_times": {"this_property": ["Our DFT code, r²SCAN single point with Bader charges (18 atoms, 256 k-points): 21 s on 16 vCPUs (AMD EPYC)."]}}